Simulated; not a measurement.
{"series": "Wet etching by Cl₂, as an oxidant, with 3 further water molecules: MH₂ with two M′H₃ groups, one of which leaves", "what_changes": "the elements M and M′", "about": "These values are gathered from the members' own records, and the series may have further members that aren't given here. A pair of members is compared in the methods that have both. The methods disagree on it if two put it in opposite orders, each by more than any stated margin, and it's otherwise too close to tell if one is within that margin. Signs are counted likewise. A percentage is null where the mean size is within the margin. Agreement between methods doesn't show that they're right.", "quantities": [{"quantity": "the free-energy barrier at 25 °C, in kJ/mol, as the largest rise from the separate reactants, their complex or an intermediate", "methods_and_checks": ["Each cluster is a free molecule, whose name gives the bond that breaks after a dash, or as atoms 1 and 2 of its SMILES, and one step's rate isn't a film's etch rate. The functionals' values are def2-TZVPD single points by PySCF 2.15.1, in SMD water unless another continuum is named, on B3LYP-D4's structures, which a learned potential proposed, and with B3LYP-D4's vibrations. Any CCSD(T) is Psi4 1.11's DLPNO, with MP2's correction to the basis limit and ωB97M-V's solvation. The separate reactants are the cluster alone, and the etchant with its waters, each at 1 mol/L but for water, which is pure. Every method's barrier is along the path whose top is the lowest found by ωB97M-V, though it may start from a minimum beside that path, and every method's highest free energy is on that same path, which needn't be the lowest by the other methods. These calculations missed their check against measurements. ωB97M-V's barriers are 13 kJ/mol (17%) off on average for molecules in water, and order 49 of 53 clearly different pairs rightly, but its differences are about as far off as the measured ones are large. Against films' etch rates it's 27 kJ/mol (30%) off for Si, Ge and their compounds, and 44 (54%) too low for metals' oxides. It orders only 24 of 35 clear pairs of films rightly, and wrongly makes nitride faster than silica in dilute HF, and Ge slower than Si in H₂O₂.", "The products' complex is the lowest oxidised form that was found, which may lie further steps beyond the last saddle."], "members": [{"member": "SiH₂(SiH₃)–SiH₃", "note": "Oxidation in one step.", "ωB97M-V": 101.6, "PBE0-D3(BJ)": 86.0, "r²SCAN-D4": 78.8, "LC-ωPBE-D3(BJ)": 113.3, "CCSD(T)": 103.2, "ωB97M-V in C-PCM": 106.2}, {"member": "SiH₂(GeH₃)–GeH₃", "note": "Oxidation in one step.", "ωB97M-V": 106.9, "PBE0-D3(BJ)": 77.9, "r²SCAN-D4": 68.4, "LC-ωPBE-D3(BJ)": 120.6, "ωB97M-V in C-PCM": 131.5}, {"member": "GeH₂(SiH₃)–SiH₃", "note": "Oxidation in one step.", "ωB97M-V": 103.7, "PBE0-D3(BJ)": 80.1, "r²SCAN-D4": 68.9, "LC-ωPBE-D3(BJ)": 119.3, "ωB97M-V in C-PCM": 112.1}, {"member": "GeH₂(GeH₃)–GeH₃", "note": "Oxidation in one step.", "ωB97M-V": 103.6, "PBE0-D3(BJ)": 72.9, "r²SCAN-D4": 61.8, "LC-ωPBE-D3(BJ)": 120.2, "ωB97M-V in C-PCM": 131.9}], "agreement": {"margin": 4.0, "all methods": {"on_each_member's_sign": {"agree": 4, "disagree": 0}, "on_each_pair's_order": {"agree": 0, "disagree": 4, "too_close_to_tell": 2}}, "PBE0-D3(BJ) against ωB97M-V": {"on_each_member's_sign": {"agree": 4, "disagree": 0}, "on_each_pair's_order": {"agree": 0, "disagree": 1, "too_close_to_tell": 5}, "mean_difference": -24.7, "mean_absolute_difference_as_percent_of_the_mean_size": 23.8, "mean_absolute_difference_in_changes_between_members_as_percent_of_their_mean_size": null}, "r²SCAN-D4 against ωB97M-V": {"on_each_member's_sign": {"agree": 4, "disagree": 0}, "on_each_pair's_order": {"agree": 0, "disagree": 1, "too_close_to_tell": 5}, "mean_difference": -34.5, "mean_absolute_difference_as_percent_of_the_mean_size": 33.2, "mean_absolute_difference_in_changes_between_members_as_percent_of_their_mean_size": null}, "LC-ωPBE-D3(BJ) against ωB97M-V": {"on_each_member's_sign": {"agree": 4, "disagree": 0}, "on_each_pair's_order": {"agree": 1, "disagree": 0, "too_close_to_tell": 5}, "mean_difference": 14.4, "mean_absolute_difference_as_percent_of_the_mean_size": 13.9, "mean_absolute_difference_in_changes_between_members_as_percent_of_their_mean_size": null}, "ωB97M-V in C-PCM against ωB97M-V": {"on_each_member's_sign": {"agree": 4, "disagree": 0}, "on_each_pair's_order": {"agree": 1, "disagree": 0, "too_close_to_tell": 5}, "mean_difference": 16.5, "mean_absolute_difference_as_percent_of_the_mean_size": 15.8, "mean_absolute_difference_in_changes_between_members_as_percent_of_their_mean_size": null}}}, {"quantity": "the path's highest free energy above the separate reactants at 25 °C, in kJ/mol", "methods_and_checks": ["Each cluster is a free molecule, whose name gives the bond that breaks after a dash, or as atoms 1 and 2 of its SMILES, and one step's rate isn't a film's etch rate. The functionals' values are def2-TZVPD single points by PySCF 2.15.1, in SMD water unless another continuum is named, on B3LYP-D4's structures, which a learned potential proposed, and with B3LYP-D4's vibrations. Any CCSD(T) is Psi4 1.11's DLPNO, with MP2's correction to the basis limit and ωB97M-V's solvation. The separate reactants are the cluster alone, and the etchant with its waters, each at 1 mol/L but for water, which is pure. Every method's barrier is along the path whose top is the lowest found by ωB97M-V, though it may start from a minimum beside that path, and every method's highest free energy is on that same path, which needn't be the lowest by the other methods. These calculations missed their check against measurements. ωB97M-V's barriers are 13 kJ/mol (17%) off on average for molecules in water, and order 49 of 53 clearly different pairs rightly, but its differences are about as far off as the measured ones are large. Against films' etch rates it's 27 kJ/mol (30%) off for Si, Ge and their compounds, and 44 (54%) too low for metals' oxides. It orders only 24 of 35 clear pairs of films rightly, and wrongly makes nitride faster than silica in dilute HF, and Ge slower than Si in H₂O₂.", "The products' complex is the lowest oxidised form that was found, which may lie further steps beyond the last saddle."], "members": [{"member": "SiH₂(SiH₃)–SiH₃", "ωB97M-V": 101.6, "PBE0-D3(BJ)": 86.0, "r²SCAN-D4": 78.8, "LC-ωPBE-D3(BJ)": 113.3, "CCSD(T)": 103.2, "ωB97M-V in C-PCM": 106.2}, {"member": "SiH₂(GeH₃)–GeH₃", "ωB97M-V": 106.9, "PBE0-D3(BJ)": 77.9, "r²SCAN-D4": 68.4, "LC-ωPBE-D3(BJ)": 120.6, "ωB97M-V in C-PCM": 131.5}, {"member": "GeH₂(SiH₃)–SiH₃", "ωB97M-V": 103.7, "PBE0-D3(BJ)": 80.1, "r²SCAN-D4": 68.9, "LC-ωPBE-D3(BJ)": 119.3, "ωB97M-V in C-PCM": 112.1}, {"member": "GeH₂(GeH₃)–GeH₃", "ωB97M-V": 103.6, "PBE0-D3(BJ)": 72.9, "r²SCAN-D4": 61.8, "LC-ωPBE-D3(BJ)": 120.2, "ωB97M-V in C-PCM": 131.9}], "agreement": {"margin": 4.0, "all methods": {"on_each_member's_sign": {"agree": 4, "disagree": 0}, "on_each_pair's_order": {"agree": 0, "disagree": 4, "too_close_to_tell": 2}}, "PBE0-D3(BJ) against ωB97M-V": {"on_each_member's_sign": {"agree": 4, "disagree": 0}, "on_each_pair's_order": {"agree": 0, "disagree": 1, "too_close_to_tell": 5}, "mean_difference": -24.7, "mean_absolute_difference_as_percent_of_the_mean_size": 23.8, "mean_absolute_difference_in_changes_between_members_as_percent_of_their_mean_size": null}, "r²SCAN-D4 against ωB97M-V": {"on_each_member's_sign": {"agree": 4, "disagree": 0}, "on_each_pair's_order": {"agree": 0, "disagree": 1, "too_close_to_tell": 5}, "mean_difference": -34.5, "mean_absolute_difference_as_percent_of_the_mean_size": 33.2, "mean_absolute_difference_in_changes_between_members_as_percent_of_their_mean_size": null}, "LC-ωPBE-D3(BJ) against ωB97M-V": {"on_each_member's_sign": {"agree": 4, "disagree": 0}, "on_each_pair's_order": {"agree": 1, "disagree": 0, "too_close_to_tell": 5}, "mean_difference": 14.4, "mean_absolute_difference_as_percent_of_the_mean_size": 13.9, "mean_absolute_difference_in_changes_between_members_as_percent_of_their_mean_size": null}, "ωB97M-V in C-PCM against ωB97M-V": {"on_each_member's_sign": {"agree": 4, "disagree": 0}, "on_each_pair's_order": {"agree": 1, "disagree": 0, "too_close_to_tell": 5}, "mean_difference": 16.5, "mean_absolute_difference_as_percent_of_the_mean_size": 15.8, "mean_absolute_difference_in_changes_between_members_as_percent_of_their_mean_size": null}}}, {"quantity": "the free energy of the whole reaction with the neutral reagent, between separate molecules with no explicit water at 25 °C, in kJ/mol", "methods_and_checks": ["Each cluster is a free molecule, whose name gives the bond that breaks after a dash, or as atoms 1 and 2 of its SMILES, and one step's rate isn't a film's etch rate. The functionals' values are def2-TZVPD single points by PySCF 2.15.1, in SMD water unless another continuum is named, on B3LYP-D4's structures, which a learned potential proposed, and with B3LYP-D4's vibrations. Any CCSD(T) is Psi4 1.11's DLPNO, with MP2's correction to the basis limit and ωB97M-V's solvation. The separate reactants are the cluster alone, and the etchant with its waters, each at 1 mol/L but for water, which is pure.", "Against eight measured equilibria, ωB97M-V's net reactions are 28 kJ/mol (109%) too favourable for the four in which HF replaces a borate's OH, and 6 (47%) off on average for the rest."], "members": [{"member": "SiH₂(SiH₃)–SiH₃", "ωB97M-V": -355.1, "PBE0-D3(BJ)": -337.9, "r²SCAN-D4": -347.9, "LC-ωPBE-D3(BJ)": -350.8, "CCSD(T)": -352.6, "ωB97M-V in C-PCM": -352.6}, {"member": "SiH₂(GeH₃)–GeH₃", "ωB97M-V": -329.1, "PBE0-D3(BJ)": -316.6, "r²SCAN-D4": -323.9, "LC-ωPBE-D3(BJ)": -327.3, "CCSD(T)": -324.4, "ωB97M-V in C-PCM": -320.5}, {"member": "GeH₂(SiH₃)–SiH₃", "ωB97M-V": -328.9, "PBE0-D3(BJ)": -316.2, "r²SCAN-D4": -323.8, "LC-ωPBE-D3(BJ)": -326.5, "CCSD(T)": -324.9, "ωB97M-V in C-PCM": -323.3}, {"member": "GeH₂(GeH₃)–GeH₃", "ωB97M-V": -303.7, "PBE0-D3(BJ)": -294.6, "r²SCAN-D4": -300.2, "LC-ωPBE-D3(BJ)": -303.4, "CCSD(T)": -297.4, "ωB97M-V in C-PCM": -291.6}], "agreement": {"margin": 4.0, "all methods": {"on_each_member's_sign": {"agree": 4, "disagree": 0}, "on_each_pair's_order": {"agree": 5, "disagree": 0, "too_close_to_tell": 1}}, "PBE0-D3(BJ) against ωB97M-V": {"on_each_member's_sign": {"agree": 4, "disagree": 0}, "on_each_pair's_order": {"agree": 5, "disagree": 0, "too_close_to_tell": 1}, "mean_difference": 12.9, "mean_absolute_difference_as_percent_of_the_mean_size": 3.9, "mean_absolute_difference_in_changes_between_members_as_percent_of_their_mean_size": 15.9}, "r²SCAN-D4 against ωB97M-V": {"on_each_member's_sign": {"agree": 4, "disagree": 0}, "on_each_pair's_order": {"agree": 5, "disagree": 0, "too_close_to_tell": 1}, "mean_difference": 5.25, "mean_absolute_difference_as_percent_of_the_mean_size": 1.6, "mean_absolute_difference_in_changes_between_members_as_percent_of_their_mean_size": 7.3}, "LC-ωPBE-D3(BJ) against ωB97M-V": {"on_each_member's_sign": {"agree": 4, "disagree": 0}, "on_each_pair's_order": {"agree": 5, "disagree": 0, "too_close_to_tell": 1}, "mean_difference": 2.2, "mean_absolute_difference_as_percent_of_the_mean_size": 0.7, "mean_absolute_difference_in_changes_between_members_as_percent_of_their_mean_size": 8.2}, "CCSD(T) against ωB97M-V": {"on_each_member's_sign": {"agree": 4, "disagree": 0}, "on_each_pair's_order": {"agree": 5, "disagree": 0, "too_close_to_tell": 1}, "mean_difference": 4.38, "mean_absolute_difference_as_percent_of_the_mean_size": 1.3, "mean_absolute_difference_in_changes_between_members_as_percent_of_their_mean_size": 7.8}, "ωB97M-V in C-PCM against ωB97M-V": {"on_each_member's_sign": {"agree": 4, "disagree": 0}, "on_each_pair's_order": {"agree": 5, "disagree": 0, "too_close_to_tell": 1}, "mean_difference": 7.2, "mean_absolute_difference_as_percent_of_the_mean_size": 2.2, "mean_absolute_difference_in_changes_between_members_as_percent_of_their_mean_size": 20.6}}}]}